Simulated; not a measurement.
{"formula": "InAl2As3", "space_group": "Cc", "property": "relaxed structure and formation energy", "method": {"name": "r²SCAN+rVV10", "program": "dft", "known_error": "On compounds with a large volume per atom in our tests, it missed measured formation enthalpies by 0.06 eV per atom and volumes by 1.7% on average. Its competing phases and elements may have used one too. Put on one zero, their energies agreed within 0.13 meV per atom in nine of ten, but about one magnetic run in fifty ended in another state."}, "notes": ["A learned potential took the relaxation's first steps, and DFT finished it. No distortion of lower symmetry was looked for, except any that an order of spins or orbitals brings, so the crystal may be unstable against one.", "The hull is built from a list of measured and predicted phases of these elements, in the same method. Most of those were relaxed by a learned potential and then loosely by DFT, which in a few left the potential's cell as it was.", "A label such as Al1 counts that element's sites, in the structure's order.", "The formation energy is relative to fcc In, fcc Al and grey As.", "Our list of phases has no other structure of this formula, so none was compared.", "The gap in r²SCAN+rVV10 is typically 20 to 30% too narrow, by our tests."], "structure": {"cell": {"a": 7.094, "b": 12.304, "c": 7.09, "beta": 109.35}, "sites": [["In", "4a", 0, 0.0862, 0], ["Al", "4a", 0.0007, 0.2534, 0.5007], ["Al", "4a", 0.0006, 0.4172, 1], ["As", "4a", 0.1075, 0.4178, 0.3675], ["As", "4a", 0.1329, 0.2605, 0.8693], ["As", "4a", 0.1367, 0.0926, 0.3901]], "relaxed_in": "r²SCAN+rVV10", "before_relaxation": {"source": "a calculated one from the Alexandria database", "space_group": "Cc", "cell": {"a": 7.189, "b": 12.468, "c": 7.185, "beta": 109.37}, "sites": [["In", "4a", 0, 0.0866, 0], ["Al", "4a", 0.001, 0.2535, 0.5002], ["Al", "4a", 0.0006, 0.4172, 0.9994], ["As", "4a", 0.1071, 0.4178, 0.3667], ["As", "4a", 0.1332, 0.2608, 0.8686], ["As", "4a", 0.1369, 0.0926, 0.3902]]}}, "values": {"formation_energy_eV_per_atom": -0.523, "energy_above_hull_meV_per_atom": 3, "cohesive_energy_eV_per_atom": 3.74, "band_gap_eV": 1.74, "gap_is_direct": true, "least_direct_gap_eV": 1.74, "density_g_per_cm3": 4.48, "volume_Å3_per_atom": 24.33, "magnetic_order": "none", "dimensions_of_bonding": 3, "is_polar": true, "nearest_neighbours_Å": {"Al–As": 2.44, "In–As": 2.61}, "neighbours": {"In": "4 As (1 at 2.61, 1 at 2.62 and 2 at 2.63 Å) [InAs₄ tetrahedron]", "Al1": "4 As (1 at 2.44, 1 at 2.46 and 2 at 2.47 Å) [AlAs₄ tetrahedron]", "Al2": "4 As (1 at 2.44 and 3 at 2.46 Å) [AlAs₄ tetrahedron, angles 105 to 112°]", "As1": "3 Al at 2.46 Å and 1 In at 2.63 Å", "As2": "3 Al (1 at 2.46 and 2 at 2.47 Å) and 1 In at 2.63 Å", "As3": "2 Al at 2.44 Å and 2 In at 2.61 and 2.62 Å"}, "lowest_mixture_of_other_formulas": [{"formula": "InAlAs2", "space_group": "I-42d", "share_of_atoms": 0.667, "formation_energy_eV_per_atom": -0.484, "structure_is_from": "Alexandria"}, {"formula": "AlAs", "space_group": "F-43m", "share_of_atoms": 0.333, "formation_energy_eV_per_atom": -0.608, "structure_is_from": "the Materials Project"}], "energy_above_that_mixture_meV_per_atom": 3}, "notes_on_the_results": {"notes": ["Through its 4 As, In shares corners with 2 In (In–As–In 104°) and 10 Al. Through its 4 As, each Al shares corners with 5 In and 7 Al (Al–As–Al 111 to 115°).", "The relaxed crystal is itself among the listed phases, one from Alexandria.", "No moments survive from a start with parallel spins.", "The band gap is direct, at Γ."]}, "run_times": {"relaxation_and_ground_state": ["The learned potential PET-MAD, first guess at the structure, which DFT may not use (12 atoms): 9 s on 4 vCPUs (Intel Xeon).", "r²SCAN+rVV10 single point (12 atoms, 36 k-points, spin-polarised): 23 s on 4 vCPUs (Intel Xeon 6975P-C).", "r²SCAN+rVV10 single point (12 atoms, 135 k-points): 7 s on 16 vCPUs (AMD EPYC).", "r²SCAN+rVV10 relaxation (12 atoms, 36 k-points, 5 steps): 47 s on 4 vCPUs (Intel Xeon Platinum 8175M).", "r²SCAN+rVV10 single point with band energies, 2 runs (12 atoms, 36 k-points): 13 s (bands at 21 k-points) and 37 s (bands at 64 k-points) on 4 vCPUs.", "Together these used 10 vCPU-minutes."]}}